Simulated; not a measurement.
{"fragment": "Ni(iPr-amd)2", "formula": "NiC16H34N4", "abbreviations": {"iPr-amd": "N,N'-diisopropylacetamidinate, C8H17N2"}, "face": "NiAl(100)", "about": "Part of a network of reactions for the thermal atomic layer deposition of NiAl on itself. The slab was cut from the crystal at rev-vdW-DF2's lattice (a = 2.881 Å), and is 8.6 Å thick, with its lowest 57% of atoms held and Al outermost. In rev-vdW-DF2 its surface energy is 26% above that of the lowest face that was tried, (110), at chemical potentials midway between those of the film's equilibria with its two neighbouring solids. In rev-vdW-DF2's tests of this slab with Cl, CO and an adatom, a finer k-mesh than the energies' moved an energy of adsorption by up to 0.02 eV (1.4%), a wider cell (where the site was the same) by 0.007 eV (0.4%), and more held layers by 0.03 eV (1.9%), where the percentages are of those energies' mean size.", "method": "Plane-wave PAW DFT. rev-vdW-DF2 made the structures and vibrations, from starts that learned potentials proposed, and r²SCAN+rVV10, optB88-vdW and RPBE are single points on those structures. optB88-vdW is close kin to rev-vdW-DF2, so their agreement shows little, and RPBE has no dispersion, so it binds large fragments too weakly. A star marks what is adsorbed. Each fragment is alone in its cell on a clean face, where a film that grows is crowded and rough. Energies are electronic, with no zero-point energy unless they say so. The slab is Al72Ni54, with its lowest 72 atoms held, in a cell of 1.49 nm² by 30 Å, with a dipole correction. Its k-mesh is 2×2 shifted for structures and 3×3 shifted for energies, which are extrapolated from a Gaussian smearing of 0.2 eV. Each energy had a search for lower electronic states. rev-vdW-DF2's also tested for a magnet, and the other methods have spin only where it found one. Free molecules and solids were relaxed in rev-vdW-DF2 too, in cells and meshes of their own, and each method has one cutoff for them and the slab. Atoms count as bonded within 1.22 times the sum of their covalent radii plus 0.1 Å, and hollows of different stacking aren't told apart. Wavenumbers are with the slab held still, so by the reduced mass the stretch of a bond to one of its atoms is too low, by up to about half where that atom is much the lighter.", "search": "The learned potential PET-MAD relaxed 112 starts, which were made by bringing the free molecule down onto the face, so a form that lies behind a barrier isn't among them. It then tried 96 changes to the lowest. Another learned potential relaxed 144 more starts. DFT relaxed 4 of the proposed structures. Its metal stayed off the slab. ", "known_errors": ["Against 9 binding energies of H, O and small molecules on Ru, Rh and Ir, derived from measurements, the mean absolute error was 0.33 eV (29% of the mean size) in rev-vdW-DF2, 0.49 (43%) in r²SCAN+rVV10, 0.33 (29%) in optB88-vdW and 0.29 (25%) in RPBE. In rev-vdW-DF2, all of them were too strong. RPBE's error is mostly that of NH₃ and two alkanes, which it binds too weakly or not at all. In rev-vdW-DF2, 7 differences between them of over 0.2 eV (0.61 on average) were 25% off, and 100% had the right sign. So rev-vdW-DF2 missed our pass mark (0.2 eV and 25%, with differences under 50% off and 85% right in sign). Trends between faces are barely tested. No measured case had a halogen, a precursor or a large ligand, or was on Mo or a compound.", "In all 26 whole reactions that were checked against tabulated enthalpies (of metal halides, carbonyls and RuO₄), all four methods put the way from the gaseous precursor to the film too far uphill, by a mean 1.6 to 1.9 eV a molecule (47% to 57% of the mean size). Their spread doesn't show this error, and how it's shared among the steps is unknown.", "A random 75 early fragments were searched again, about three times as hard and from another seed. In rev-vdW-DF2 that found a state over 0.1 eV lower (3% of a mean formation energy) in 6 of them, by at most 0.8 eV. The larger ones among them had had about 50 to 65 starts on PET-MAD, where later ones have 112."], "adsorption_energy_eV": {"reaction": "Ni(iPr-amd)2(g) → Ni(iPr-amd)2*", "rev-vdW-DF2": -1.11, "r²SCAN+rVV10": -1.09, "optB88-vdW": -1.41, "RPBE": 0.8, "range": "2.21 eV, 200% of their mean size (0.32 eV without RPBE)", "signs": "differ, but only by RPBE's"}, "formation_energy_eV": {"reaction": "Ni(solid) + 16 CH4(g) + 4 NH3(g) → Ni(iPr-amd)2* + 21 H2(g)", "rev-vdW-DF2": 13.88, "r²SCAN+rVV10": 15.75, "optB88-vdW": 13.26, "RPBE": 19.34, "range": "6.08 eV, 39% of their mean size (2.49 eV without RPBE)", "signs": "agree"}, "desorption": {"about": "Whole, by detailed balance with an ideal gas, assuming that every collision sticks with no barrier, on 15 sites a nm². It may react sooner. The adsorbate's atoms vibrate harmonically on a rigid slab, with imaginary modes and those under 50 cm⁻¹ raised to that, which understates the entropy of what is loosely bound.", "°C": [200, 300, 400], "rev-vdW-DF2_zero_point_change_on_adsorbing_eV": -0.02, "free_energy_of_adsorption_at_10_Pa_eV": {"rev-vdW-DF2": [0.4, 0.72, 1.03], "r²SCAN+rVV10": [0.42, 0.74, 1.05], "optB88-vdW": [0.1, 0.41, 0.72]}, "log10_rate_constant_per_s": {"rev-vdW-DF2": [7.9, 9.9, 11.3], "r²SCAN+rVV10": [8.2, 10.1, 11.4], "optB88-vdW": [4.7, 7.2, 9.0], "range": [3.5, 2.9, 2.4]}, "unbound_at_this_structure_or_too_weakly_bound_for_a_rate_in": ["RPBE"]}, "in_rev-vdW-DF2": {"bonded": "no bond to the slab", "bonds_to_the_slab_Å": "none, and the nearest contact is 2.49 Å", "own_bonds_Å": {"C2–C6": 1.5, "Ni1–N7": 1.91, "C6–N7": 1.33, "N7–C8": 1.46, "C8–C10": 1.53, "C8–C14": 1.53, "Ni1–N18": 1.96, "C6–N18": 1.35, "N18–C19": 1.45, "C19–C21": 1.54, "C19–C25": 1.52, "C29–C33": 1.5, "Ni1–N34": 1.93, "C33–N34": 1.34, "N34–C35": 1.47, "C35–C37": 1.54, "C35–C41": 1.53, "Ni1–N45": 1.92, "C33–N45": 1.33, "N45–C46": 1.46, "C46–C48": 1.53, "C46–C52": 1.52}, "bader_charge_e": -0.17, "bader_charges_e": {"Ni1": 0.83, "C2": -0.0, "C6": 1.0, "N7": -1.14, "C8": 0.39, "C10": 0.0, "C14": 0.02, "N18": -1.08, "C19": 0.37, "C21": 0.02, "C25": 0.02, "C29": -0.0, "C33": 0.99, "N34": -1.07, "C35": 0.36, "C37": 0.02, "C41": 0.01, "N45": -1.11, "C46": 0.38, "C48": 0.02, "C52": 0.01}, "work_function_eV": {"clean": 4.24, "with_it": 3.53}, "largest_move_of_a_slab_atom_Å": 0.09, "wavenumbers_cm-1": "16 21 29 34 45 47 51 60 68 73 77 85 106 110 118 122 139 142 159 167 177 187 189 201 214 225 229 233 242 247 255 256 263 273 290 296 322 338 353 373 388 398 412 420 420 432 457 479 497 523 535 566 575 664 676 775 794 805 818 861 862 891 894 897 898 912 917 917 919 926 938 979 984 1000 1002 1044 1049 1098 1100 1103 1109 1110 1114 1137 1139 1153 1156 1172 1186 1248 1276 1285 1292 1307 1319 1319 1328 1333 1334 1335 1338 1341 1342 1353 1357 1358 1360 1396 1399 1410 1414 1415 1420 1421 1424 1426 1429 1432 1433 1437 1438 1445 1446 1449 1450 1451 1455 1456 1472 1485 1527 2499 2891 2913 2921 2922 2922 2926 2934 2937 2939 2941 2942 2944 2981 2983 2985 2987 2989 2989 2993 2994 2994 2996 3000 3005 3007 3008 3010 3024 3024 3044 3046 3059 3063", "structure_Å": "Ni1 0.00 0.00 4.08; C2 -2.51 -2.91 3.91; H3 -3.19 -2.66 3.08; H4 -3.13 -3.13 4.79; H5 -1.96 -3.82 3.63; C6 -1.57 -1.76 4.18; N7 -0.28 -1.85 4.45; C8 0.48 -3.04 4.80; H9 1.45 -2.66 5.17; C10 0.80 -3.96 3.61; H11 1.19 -3.36 2.76; H12 1.57 -4.70 3.88; H13 -0.08 -4.50 3.25; C14 -0.14 -3.82 5.96; H15 -1.07 -4.33 5.67; H16 0.56 -4.60 6.31; H17 -0.37 -3.15 6.80; N18 -1.90 -0.46 4.11; C19 -3.14 -0.01 3.49; H20 -3.24 -0.49 2.47; C21 -4.39 -0.37 4.30; H22 -4.33 0.07 5.30; H23 -4.54 -1.45 4.41; H24 -5.28 0.04 3.79; C25 -3.12 1.50 3.27; H26 -2.20 1.82 2.76; H27 -3.98 1.80 2.66; H28 -3.20 2.02 4.24; C29 2.62 2.82 3.95; H30 3.17 2.82 4.90; H31 2.17 3.81 3.80; H32 3.35 2.67 3.14; C33 1.58 1.74 3.90; N34 0.25 1.90 3.87; C35 -0.42 3.00 4.59; H36 -1.42 2.61 4.81; C37 0.20 3.34 5.95; H38 -0.48 3.98 6.53; H39 0.38 2.42 6.53; H40 1.16 3.88 5.86; C41 -0.62 4.25 3.72; H42 -1.13 3.99 2.78; H43 -1.23 4.99 4.25; H44 0.34 4.73 3.45; N45 1.85 0.44 3.84; C46 3.18 -0.07 4.14; H47 3.92 0.66 3.76; C48 3.39 -0.21 5.66; H49 3.26 0.76 6.16; H50 4.39 -0.59 5.88; H51 2.64 -0.90 6.08; C52 3.47 -1.39 3.44; H53 3.23 -1.31 2.36; H54 4.53 -1.66 3.53; H55 2.87 -2.22 3.85"}, "doubts": ["Some of these results are doubtful; see the notes after them."], "notes_on_the_results": {"doubts": ["In DFT 2 of its 4 starts didn't stay whole, and the lowest of those became Ni(iPr-amd)* + iPr-amd*, so this minimum may be a high and short-lived one, whose energy is no guide to how strongly the face binds it."]}, "run_times": ["a search for a fragment's poses with the learned potential PET-MAD (181 atoms): 2,712 s on 16 vCPUs (AMD EPYC).", "relaxations with a learned potential, and not DFT (181 atoms): 55 s on one shared H100.", "rev-vdW-DF2 relaxation of a slab, 6 runs (126 to 181 atoms): 69 to 1,999 s each on 16 vCPUs (AMD EPYC, Intel Xeon).", "rev-vdW-DF2 single point on a slab, with a search for lower electronic states, 3 runs (126 to 181 atoms): 56 to 1,334 s each on 16 vCPUs (AMD EPYC, Intel Xeon).", "r²SCAN+rVV10 single point on a slab, with a search for lower electronic states, 2 runs (126 to 181 atoms): 351 to 702 s each on 16 vCPUs (AMD EPYC, Intel Xeon).", "optB88-vdW single point on a slab, with a search for lower electronic states, 2 runs (126 to 181 atoms): 105 to 435 s each on 16 vCPUs (AMD EPYC, Intel Xeon).", "RPBE single point on a slab, with a search for lower electronic states, 2 runs (126 to 181 atoms): 76 to 85 s each on 16 vCPUs (AMD EPYC).", "rev-vdW-DF2 force constants of an adsorbate by finite differences in the DFT code, 10 runs (181 atoms): 1,040 to 2,070 s each on 16 vCPUs (AMD EPYC, Intel Xeon)."]}